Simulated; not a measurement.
{"formula": "Rb2MnH5", "space_group": "P4/mmm", "property": "orbital make-up of the electronic states", "method": {"name": "r²SCAN, with Löwdin's projections of the states", "program": "our DFT code", "known_error": "In our tests on 61 crystals, our DFT code and VASP agreed within 0.05 eV on a centre and 1 point on a share nine times in ten, but another choice of orbitals often changes a share by 10 to 60% of itself, and typically moves a centre by 0.1 eV, or by 0.3 for an early metal's d and 0.7 for a metal's p."}, "notes": ["Our DFT code projects the states on free atoms' orbitals, made orthogonal by Löwdin's method, and our own script averages over energy, so counts and shares are approximate.", "A shell's centre is the mean energy of the middle 80% of its filled states, over all its element's atoms, and its marks are the means around their 10% and 90% points. Its count includes its share of the bonds, so a formally empty shell has one too.", "Energies are from the valence-band top, and states are counted down to −12 eV, or −17 for Rb 4p. A shell may have gaps between its marks, so its centre is a mean and needn't be a level. Weight in a distant band can pull a mark far out, and the centre too.", "The shares of the highest filled and the lowest empty state are means over any states that are degenerate with them. Those within 0.3 eV can differ, since a flatter band nearby can outweigh that state.", "The rest of the states lies in shells that aren't named, such as most elements' outer s, or in no orbital, as between the atoms. Most metals' empty p shells aren't projected on, so their neighbours' counts and shares take in part of that weight.", "These states are calculated without spin–orbit coupling, which would split Rb 4p.", "The remaining notes are on the crystal's structure and ground state.", "r²SCAN can choose the wrong magnetic order, or give one to a crystal that really has none."], "caution": "The crystal's structure or ground state is in some doubt; see the notes after the results.", "structure": {"cell": {"a": 6.038, "c": 4.01}, "sites": [["Rb", "2e", 0, 0.5, 0.5], ["Mn", "1a", 0, 0, 0], ["H", "1b", 0, 0, 0.5], ["H", "4j", 0.1987, 0.1987, 0]], "relaxed_in": "r²SCAN", "starting_structure": "a calculated one, made by putting other elements into a structure from the Materials Project or the Crystallography Open Database and relaxing it with the learned potential PET-OMat"}, "values": {"filled_shells": {"Rb 4p": {"electrons_per_atom": 6.0, "centre_eV": -12.06, "lower_mark_eV": -12.3, "upper_mark_eV": -11.8}, "Mn 3d": {"electrons_per_atom": 5.4, "centre_eV": -3.52, "lower_mark_eV": -4.6, "upper_mark_eV": -1.9}, "H 1s": {"electrons_per_atom": 1.4, "centre_eV": -3.57, "lower_mark_eV": -5.6, "upper_mark_eV": -2.5}}, "shares_within_0.3_eV_of_the_valence_band_top_percent": {"H 1s": 50, "Mn 3d": 41, "the rest": 10}, "shares_within_0.3_eV_of_the_conduction_band_bottom_percent": {"H 1s": 49, "Mn 3d": 28, "the rest": 23}, "shares_of_the_highest_filled_state_percent": {"H 1s": 56, "Mn 3d": 35, "the rest": 9}, "shares_of_the_lowest_empty_state_percent": {"H 1s": 49, "Mn 3d": 29, "the rest": 22}}, "ground_state": {"method": "r²SCAN", "program": "our DFT code", "energy_above_hull_meV_per_atom": 16, "magnetic_order": "antiferromagnetic"}, "notes_on_the_results": {"notes": ["The highest energy at which Rb 4p holds most of the states is −11.75 eV, and the next band begins 5.15 eV above that.", "The remaining notes are on the crystal's structure and ground state.", "Without a U, the gap in r²SCAN of a compound with moments on an open d shell can be several times too narrow."]}, "run_times": {"this_property": ["Our DFT code, r²SCAN single point with density of states (16 atoms, 100 k-points, 567-point k-mesh for the density of states, spin-polarised): 17 s on 16 vCPUs (Intel Xeon)."]}}